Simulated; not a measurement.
{"material": "amorphous SiO₂/largely crystalline HfO₂ with an oxide layer of 50% Tb and 50% Tm", "family": "dipole layers between amorphous silica and largely crystalline hafnia", "design": {"dopant": "Tb", "codopant": "Tm", "share": 50}, "added_cations_1e14_per_cm2": {"Tb": 3.63, "Tm": 3.63}, "method": "Learned potentials made this structure. NEP89 quenched the two films, and PET-MAD relaxed them, and then, with every mass set to 25 u, melted the middle of the stack at 5000 K, held it at 3200 K for 4.5 ps, cooled it to 1400 K in 9 ps and then to 100 K, and relaxed it. r²SCAN in our DFT code at 500 eV (PAW, Γ point, dipole correction) then relaxed it for up to 12 steps, towards 0.12 eV/Å. Atoms tagged 0 stayed where the potentials put them, and those tagged 2 moved as one body. The undoped stacks' and crystalline oxides' values were calculated beforehand in our DFT code, with the same PAW files. A threshold shift is the vacuum step of a blank, which is the same stack with a layer of HfO₂, less this stack's. The learned potential is poor for open 4f shells, so it melted Y in place of Tb, and only the DFT relaxation tells the two apart. There Tb is trivalent, with its 4f electrons held in the core, so their levels are left out of the gap. The learned potential is poor for open 4f shells, so it melted Lu in place of Tm, and only the DFT relaxation tells the two apart. There Tm is trivalent, with its 4f electrons held in the core, so their levels are left out of the gap.", "check_against_measurements": "This method missed its check: for six elements, differences between mean shifts were 0.32 V off, where 0.25 was allowed and predicting no change gives 0.44. That supports a large change's direction, and not its size. The other quantities are unchecked. No measured shift was compared for Tb. No measured shift was compared for Tm.", "limits": "There is no silicon channel, gate metal or fixed charge, and the layer was put at the interface by hand. The potentials have no explicit long-range electrostatics. PET-MAD's energies favour large dipoles more than r²SCAN's do, so it probably exaggerates differences between layers. The slab's free faces can set its gap. The melt's height is fixed by an assumed volume for each oxide, which the added thickness mostly repeats.", "note": "This is one small glass. Its step scatters from glass to glass by 0.6 to 1.2 V, depending on the layer, so only the mean of many is a prediction. A state's shares are as our DFT code divides it among the atoms, and another division would give other shares.", "caution": "Some of these results are doubtful; see the notes after them.", "zero_of_the_shifts": "The blank only adds HfO₂ to HfO₂, which should shift nothing, yet its vacuum step lies 0.26 ± 0.05 V from that of the stack with no layer, for an unknown cause. So the zero of these shifts is unsure by about that much, and those from the blank were mostly more negative than the measured ones.", "threshold_shift_of_all_cells_V": {"mean": -0.295, "standard_error": 0.077, "cells": 128, "mean_from_the_stack_with_no_layer": -0.03}, "r2SCAN": {"vacuum_step_hafnia_less_silica_eV": -1.761, "slab_gap_eV": 4.366, "highest_filled_state_shares": {"O": 0.94, "Si": 0.04, "Hf": 0.0, "Tb": 0.0, "Tm": 0.02}, "lowest_empty_state_shares": {"O": 0.45, "Si": 0.01, "Hf": 0.51, "Tb": 0.01, "Tm": 0.02}, "threshold_shift_V": 0.217, "largest_force_left_eV_per_angstrom": 0.05, "dopants": {"Tb": {"effective_coordination_number": 6.1, "oxygen_bond_angstrom": 2.324, "share_of_its_oxygens_on_Si": 0.48, "share_of_its_oxygens_on_Hf": 0.65}, "Tm": {"effective_coordination_number": 5.32, "oxygen_bond_angstrom": 2.213, "share_of_its_oxygens_on_Si": 0.68, "share_of_its_oxygens_on_Hf": 0.55}}, "Si_O_Si_bridges": 34, "oxygens_on_one_Si": 28, "O_O_bonds": 0}, "structure_from_the_learned_potentials": {"cell_angstrom": [10.5, 10.5, 29.0], "elements": "O Si Si Si O O O Si O O O O O O O Si O O Si Si O O Si O O Si O O Si O Si O Si O Si O O O Si O O O O O Si Si O O O Si O O O O Si O O Si O O O O O Si O Si O Si Si Si O O O O O Hf O Hf O O Hf Hf Hf Hf Hf O O O Hf O O O O Hf O Hf O O O O O O O O O O O O O Hf O Hf Hf O Hf Hf O O O O Hf Hf O O O Hf O O Hf O Hf Hf Hf O O O Hf O O O O Hf O O O O O O O Tb Tm O O Tm O Tb Tb O Tb O O O Tm Tm", "tags": "11101010011010101100010010001110100001111110111101101010100001010011101011112111111121212122222122121222122212212221111121112221112222112212212111111111111111111111", "positions_angstrom": [[2.756, 7.914, 12.066], [6.113, 8.552, 10.19], [3.103, 7.872, 10.468], [6.634, 8.382, 7.308], [3.568, 2.388, 11.136], [3.826, 2.789, 8.623], [6.275, 1.972, 11.086], [9.465, 2.589, 8.076], [0.504, 2.255, 7.612], [0.059, 1.966, 14.011], [3.186, 6.24, 10.177], [0.215, 10.23, 7.569], [6.525, 8.378, 18.116], [9.564, 5.928, 5.888], [4.938, 2.768, 13.165], [0.152, 10.073, 5.934], [8.321, 6.626, 12.979], [7.783, 4.928, 10.943], [8.408, 1.641, 5.639], [4.251, 2.934, 7.083], [5.741, 6.997, 7.31], [6.186, 0.548, 16.05], [5.97, 5.375, 7.231], [7.142, 5.053, 6.167], [6.254, 6.911, 10.343], [5.689, 0.572, 5.901], [8.088, 7.968, 6.765], [10.138, 7.206, 8.199], [8.211, 5.031, 12.505], [7.159, 4.415, 13.56], [6.401, 5.299, 10.212], [8.391, 1.663, 7.274], [2.708, 2.588, 9.782], [6.766, 9.087, 8.75], [2.854, 0.858, 5.947], [1.548, 0.157, 5.274], [4.211, 0.313, 5.231], [1.682, 1.315, 9.692], [0.32, 7.66, 9.607], [8.952, 0.602, 15.492], [6.911, 5.572, 16.419], [8.254, 1.196, 13.018], [1.816, 3.942, 9.925], [4.683, 4.481, 6.784], [4.174, 3.787, 14.192], [0.78, 6.178, 15.411], [6.887, 9.48, 11.222], [9.181, 2.046, 9.588], [3.076, 2.492, 6.022], [7.384, 4.138, 17.007], [0.574, 6.264, 10.494], [6.43, 4.784, 8.666], [9.896, 8.533, 10.573], [9.149, 4.119, 7.679], [9.524, 0.68, 13.937], [2.651, 0.53, 7.557], [1.832, 8.344, 9.532], [9.586, 7.378, 6.665], [9.504, 0.503, 5.24], [8.792, 3.213, 5.24], [6.974, 1.133, 5.05], [5.238, 4.44, 10.994], [6.045, 9.573, 6.395], [5.072, 2.899, 11.48], [5.433, 1.809, 6.938], [8.686, 4.574, 6.185], [9.672, 4.341, 12.506], [8.621, 1.354, 19.273], [1.919, 5.354, 10.701], [1.196, 0.878, 8.191], [4.467, 5.301, 13.74], [10.424, 8.464, 5.768], [1.452, 7.966, 20.172], [5.065, 10.411, 19.759], [1.678, 5.235, 20.118], [7.744, 9.826, 16.592], [10.218, 1.326, 22.135], [3.283, 4.038, 19.836], [3.391, 7.912, 18.328], [8.374, 8.015, 20.328], [3.138, 6.847, 13.723], [10.146, 8.994, 19.83], [1.635, 1.464, 18.474], [6.821, 9.408, 19.857], [6.718, 5.106, 23.523], [0.925, 7.036, 14.038], [4.97, 9.058, 23.888], [4.998, 2.726, 20.262], [4.97, 7.69, 22.417], [3.343, 2.75, 18.21], [3.214, 3.855, 21.937], [6.718, 6.573, 22.129], [10.222, 3.855, 21.94], [10.218, 5.104, 23.526], [3.216, 1.326, 22.132], [10.451, 4.37, 19.605], [4.965, 3.808, 23.888], [1.471, 9.054, 23.889], [9.914, 1.725, 18.339], [10.217, 6.574, 22.133], [5.074, 7.961, 20.309], [1.47, 3.807, 23.9], [1.467, 0.997, 23.95], [8.468, 1.0, 23.949], [1.51, 2.671, 20.158], [8.465, 6.252, 23.947], [6.725, 3.853, 21.94], [4.969, 0.998, 23.942], [3.528, 5.288, 18.064], [4.969, 2.439, 22.416], [6.726, 9.102, 21.934], [0.771, 3.727, 13.369], [1.468, 7.689, 22.414], [1.467, 6.251, 23.947], [8.469, 7.691, 22.415], [5.092, 6.757, 18.735], [6.954, 5.836, 19.031], [10.054, 9.799, 13.383], [8.834, 4.33, 17.788], [3.163, 0.204, 18.122], [10.218, 10.351, 23.52], [3.204, 9.365, 19.681], [4.664, 3.418, 15.698], [10.034, 6.24, 19.213], [3.22, 6.575, 22.133], [6.721, 10.354, 23.519], [10.22, 9.103, 21.933], [8.327, 2.749, 20.139], [6.501, 4.109, 19.919], [1.499, 2.14, 16.537], [1.468, 2.442, 22.424], [8.47, 2.443, 22.421], [3.217, 10.35, 23.519], [8.473, 3.809, 23.898], [0.176, 4.645, 15.084], [1.199, 10.359, 19.621], [3.217, 5.103, 23.524], [6.722, 1.325, 22.129], [4.458, 8.686, 10.134], [4.97, 6.251, 23.95], [8.472, 9.057, 23.89], [2.704, 3.858, 16.601], [3.218, 9.102, 21.932], [0.977, 4.25, 17.81], [2.589, 3.491, 14.4], [0.102, 6.844, 16.676], [2.013, 5.006, 12.298], [2.377, 5.877, 15.712], [7.342, 0.707, 18.441], [8.475, 6.892, 17.728], [9.99, 7.924, 12.574], [4.852, 5.298, 20.2], [4.636, 7.759, 14.414], [1.646, 6.577, 18.386], [9.219, 9.09, 17.985], [6.743, 2.04, 14.429], [6.516, 6.602, 14.485], [7.87, 3.099, 15.868], [5.128, 1.315, 18.003], [8.761, 0.098, 20.281], [6.338, 3.365, 18.002], [7.74, 8.139, 15.652], [7.944, 0.836, 10.863], [9.983, 2.89, 16.412]]}, "structure_after_r2SCAN": {"cell_angstrom": [10.5, 10.5, 29.0], "elements": "O Si Si Si O O O Si O O O O O O O Si O O Si Si O O Si O O Si O O Si O Si O Si O Si O O O Si O O O O O Si Si O O O Si O O O O Si O O Si O O O O O Si O Si O Si Si Si O O O O O Hf O Hf O O Hf Hf Hf Hf Hf O O O Hf O O O O Hf O Hf O O O O O O O O O O O O O Hf O Hf Hf O Hf Hf O O O O Hf Hf O O O Hf O O Hf O Hf Hf Hf O O O Hf O O O O Hf O O O O O O O Tb Tm O O Tm O Tb Tb O Tb O O O Tm Tm", "tags": "11101010011010101100010010001110100001111110111101101010100001010011101011112111111121212122222122121222122212212221111121112221112222112212212111111111111111111111", "positions_angstrom": [[2.814, 7.995, 11.904], [6.126, 8.559, 10.179], [3.141, 7.946, 10.307], [6.634, 8.382, 7.308], [3.584, 2.444, 11.141], [3.826, 2.789, 8.623], [6.3, 1.942, 11.022], [9.465, 2.589, 8.076], [0.504, 2.255, 7.612], [0.294, 2.154, 13.879], [3.227, 6.322, 9.976], [0.215, 10.23, 7.569], [6.878, 8.694, 17.994], [9.564, 5.928, 5.888], [5.094, 2.882, 13.104], [0.152, 10.073, 5.934], [8.524, 6.77, 12.848], [7.878, 4.998, 10.884], [8.408, 1.641, 5.639], [4.251, 2.934, 7.083], [5.741, 6.997, 7.31], [6.474, 0.785, 15.972], [5.97, 5.375, 7.231], [7.142, 5.053, 6.167], [6.245, 6.923, 10.36], [5.689, 0.572, 5.901], [8.088, 7.968, 6.765], [10.138, 7.206, 8.199], [8.401, 5.169, 12.413], [7.372, 4.568, 13.494], [6.455, 5.32, 10.199], [8.391, 1.663, 7.274], [2.712, 2.62, 9.784], [6.766, 9.087, 8.75], [2.854, 0.858, 5.947], [1.548, 0.157, 5.274], [4.211, 0.313, 5.231], [1.693, 1.338, 9.69], [0.366, 7.765, 9.532], [9.25, 0.844, 15.401], [7.177, 5.853, 16.305], [8.452, 1.315, 12.934], [1.832, 3.995, 9.917], [4.683, 4.481, 6.784], [4.405, 3.982, 14.091], [1.033, 6.369, 15.313], [6.896, 9.45, 11.246], [9.219, 2.059, 9.586], [3.076, 2.492, 6.022], [7.682, 4.42, 16.874], [0.658, 6.408, 10.478], [6.43, 4.784, 8.666], [9.973, 8.696, 10.475], [9.149, 4.119, 7.679], [9.767, 0.862, 13.829], [2.651, 0.53, 7.557], [1.871, 8.439, 9.384], [9.586, 7.378, 6.665], [9.504, 0.503, 5.24], [8.792, 3.213, 5.24], [6.974, 1.133, 5.05], [5.302, 4.449, 10.964], [6.045, 9.573, 6.395], [5.123, 2.906, 11.423], [5.433, 1.809, 6.938], [8.686, 4.574, 6.185], [9.886, 4.523, 12.414], [8.956, 1.66, 19.176], [1.998, 5.457, 10.601], [1.196, 0.878, 8.191], [4.696, 5.488, 13.621], [10.424, 8.464, 5.768], [1.808, 8.278, 20.038], [5.408, 10.723, 19.646], [2.033, 5.56, 19.995], [8.026, 10.066, 16.496], [10.576, 1.666, 22.016], [3.63, 4.356, 19.716], [3.752, 8.218, 18.21], [8.717, 8.329, 20.205], [3.345, 7.01, 13.589], [10.491, 9.302, 19.707], [1.964, 1.761, 18.387], [7.164, 9.724, 19.745], [7.076, 5.444, 23.404], [1.147, 7.218, 13.941], [5.328, 9.396, 23.769], [5.343, 3.054, 20.154], [5.328, 8.028, 22.298], [3.656, 3.04, 18.112], [3.572, 4.194, 21.818], [7.076, 6.912, 22.01], [10.58, 4.194, 21.822], [10.576, 5.443, 23.407], [3.574, 1.665, 22.013], [10.808, 4.685, 19.51], [5.323, 4.147, 23.769], [1.829, 9.393, 23.77], [10.251, 2.015, 18.25], [10.575, 6.913, 22.014], [5.431, 8.281, 20.189], [1.828, 4.146, 23.781], [1.825, 1.336, 23.831], [8.826, 1.34, 23.83], [1.857, 2.989, 20.063], [8.822, 6.591, 23.828], [7.083, 4.192, 21.821], [5.327, 1.338, 23.823], [3.858, 5.584, 17.938], [5.327, 2.778, 22.298], [7.084, 9.442, 21.815], [0.999, 3.913, 13.269], [1.826, 8.028, 22.296], [1.825, 6.59, 23.828], [8.827, 8.03, 22.296], [5.433, 7.058, 18.624], [7.293, 6.153, 18.94], [10.298, 9.981, 13.272], [9.141, 4.624, 17.621], [3.485, 0.498, 18.025], [10.576, 10.69, 23.402], [3.548, 9.668, 19.564], [4.933, 3.638, 15.59], [10.379, 6.54, 19.114], [3.578, 6.914, 22.014], [7.078, 10.693, 23.4], [10.578, 9.442, 21.814], [8.68, 3.066, 20.024], [6.844, 4.426, 19.803], [1.798, 2.401, 16.448], [1.825, 2.781, 22.305], [8.828, 2.782, 22.303], [3.575, 10.689, 23.4], [8.831, 4.148, 23.78], [0.427, 4.848, 14.989], [1.534, 10.673, 19.543], [3.575, 5.442, 23.405], [7.08, 1.664, 22.011], [4.497, 8.753, 10.006], [5.328, 6.59, 23.831], [8.83, 9.396, 23.772], [2.99, 4.116, 16.502], [3.575, 9.441, 21.813], [1.299, 4.535, 17.711], [2.816, 3.735, 14.324], [0.396, 7.082, 16.57], [2.216, 5.174, 12.194], [2.638, 6.114, 15.611], [7.683, 1.021, 18.342], [8.811, 7.162, 17.628], [10.222, 8.073, 12.476], [5.19, 5.621, 20.08], [4.825, 7.978, 14.223], [1.996, 6.872, 18.235], [9.564, 9.388, 17.865], [6.974, 2.26, 14.322], [6.75, 6.86, 14.357], [8.128, 3.327, 15.771], [5.454, 1.626, 17.884], [9.105, 0.407, 20.184], [6.644, 3.684, 17.902], [7.998, 8.413, 15.5], [8.002, 0.796, 10.825], [10.25, 3.082, 16.297]]}, "notes_on_the_results": {"known_limit": "Where our DFT code holds a lanthanide's 4f shell in the core, it uses pslibrary's PAW files with an added f projector. That projector was set by agreement with VASP, so a repeat in VASP isn't wholly independent. "}, "run_times": ["melt and quench of 2 cells with the learned potential PET-MAD, 64 runs (164 atoms): 1,967 to 5,433 s each on 4 vCPUs (AMD EPYC, Intel Xeon).", "r²SCAN relaxation in our DFT code, 128 runs (164 atoms): 155 to 978 s each on 16 vCPUs (AMD EPYC, Intel Xeon).", "HSE06 single point in our DFT code, 4 runs (164 atoms): 608 to 1,750 s each on 16 vCPUs (AMD EPYC, Intel Xeon)."]}